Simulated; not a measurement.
{"film": "amorphous Ga₂O₃", "defect": "an oxygen vacancy", "method": "Plane-wave PAW DFT in VASP 6.6.1, with the potentials In_d, Ga_d_GW, Zn, O and H, at 450 eV, in a periodic amorphous cell of about 72 metal atoms, made self-consistent at the one k-point (¼, ¼, ¼). Each run begins with a rough one in PBEsol, which in a charged cell gives a BRMIX warning, as it starts from neutral atoms. Every run is a single point at a structure that r²SCAN relaxed in our DFT code, in a cell that a learned potential had quenched. A defect's structure is a minimum from a search about one site. It needn't be the lowest there, nor its charge the stable one. The cell has one defect for about 100 O, and a uniform background cancels any charge. Its O are matched to the perfect film's by the least movement, which also names any vacant site, and a distance from the defect is from the nearest of that site and its H. The O K edge is the absorption of X-rays by one O's 1s electron, in the dipole approximation, as the mean of three polarisations. The cell is made self-consistent, without spin, with a whole 1s electron or half of one taken from that O and from the cell, in the meta-GGA r²SCAN or LAK. With that density held, the empty levels are found at four special k-points. A line's energy is its level, plus the cost in total energy of the whole hole in the same functional, plus one constant for each method, which puts crystalline ZnO's highest peak at 537.6 eV, the median of seven published spectra, which span 1.1 eV. Lines are Gaussians, 1 eV wide at half height, and there are no vibrations or excitations of a second electron. Everything is for 528 to 548 eV. The edge is where the cross-section first reaches 0.25 Mb, the mean energy is weighted by it, and a peak is a maximum that stands out by 3% of the highest. An initial-state shift is the depth of r²SCAN's 1s level with no hole, less the mean in the perfect cell. For that, the levels of the half of the atoms that lie furthest from the defect are aligned with the perfect cell's. The O is the hydroxyl's, or at a vacancy the one within 4 Å whose level the vacancy changes most, up or down. It's compared with the O at the same site of the perfect film. A film's spectrum would be the mean over all its O. In, Ga and Zn count as bonded to O within 2.65, 2.35 and 2.5 Å, and to H within 2.45, 2.2 and 2.25, and H to O within 1.3.", "film's_making": "The film is modelled by 8 cubic, periodic and stoichiometric cells of 180 atoms, with no surface and no hydrogen of their own. A learned potential cooled each from a melt, at 10 K/ps from 1,900 to 700 K, at no pressure. r²SCAN relaxed the cells to zero pressure, though a cube keeps a shear stress of about 1 GPa, and aged them: it put a vacancy (neutral, and +2) or a proton at each O, or a hydride beside each metal atom, relaxed, undid that and relaxed again, and kept any form that was over 0.04 eV lower with no O–O or metal–metal bond. A wider search can still find lower ones. A sputtered or ALD film isn't made so, and its structure may differ.", "known_errors": "At three sites in r²SCAN with a whole hole, a 3×3×3 mesh in place of the four k-points changed the cross-section by 1% on average, and moved the edge and peaks by at most 0.1 eV, though a faint peak can come or go. No larger cell was tried, and no second code has repeated a spectrum.", "lab_check": "Six measured peaks of crystalline β-Ga₂O₃, In₂O₃ and Mg(OH)₂ were compared with our nearest ones. On the scale that we had fixed beforehand, from the highest peaks of ZnO and MgO, r²SCAN's with a whole hole were 1.0 eV off on average, or 30% of the peaks' spacing, which misses our bar of 15%. That matched different peaks of MgO, so after seeing the spectra we set the scale here on ZnO alone. On it the miss is 0.5 eV (15%) with a whole hole in either functional, which is no fresh test. Half a hole does as well on the oxides, but gives no separate first peak in the hydroxide. The heights weren't checked, and we found no measured spectrum of a film like these or of a defect.", "series": "O K edges: oxygen vacancies in amorphous Ga₂O₃", "cell": {"name": "cell 6, site 144", "atoms_with_no_defect": "Ga72 O108", "side_Å": 12.91, "film's_density_g/cm³": 5.26}, "charge": "0", "metals_about_the_vacant_site_in_the_perfect_film": "Ga3", "atoms_within_4_Å_of_the_defect_or_described_below,_by_their_numbers_in_this_cell,_xyz_in_Å": "the vacant site: 0.00 0.00 0.00; Ga 17: -0.25 1.57 -0.07; Ga 43: 0.52 -0.22 1.50; O 166: -2.33 1.05 -0.55; O 162: 1.05 -2.35 -0.56; O 163: 0.03 -1.95 1.86; O 147: 1.72 2.10 -0.29; Ga 57: 0.41 -1.69 -2.13; O 80: 1.11 -0.06 -2.64; O 89: -0.56 2.27 -1.82; O 143: -0.38 0.77 2.89; O 176: -1.46 -1.79 -1.99; O 82: 3.00 -0.46 -0.56; Ga 53: 2.46 0.95 -1.67; O 90: 2.31 -0.04 2.27; O 77: -0.93 3.06 1.14; Ga 37: -2.26 1.69 -2.29; Ga 47: -2.53 -2.65 -0.76; Ga 8: -3.76 0.08 -0.02; Ga 33: 2.92 -2.37 -0.29; O 79: -3.36 -1.72 0.61; Ga 9: -1.07 2.45 2.89; Ga 22: 0.39 -3.93 0.17", "about_this_form": ["The perfect film here is a lower form of the cell, to which the search for this defect led."], "O": "atom 143", "is": "the most changed O within 4 Å", "neighbours_(and_how_many_O_each_metal_has)": "Ga at 1.81 Å (4 O), Ga at 1.82 Å (4 O), Ga at 1.92 Å (3 O)", "from_the_defect_Å": 3.01, "in_the_perfect_film": "Ga at 1.84 Å (4 O), Ga at 1.84 Å (4 O), Ga at 1.90 Å (4 O)", "moved_from_there_Å": 0.2, "initial-state_shift_in_r²SCAN_eV": -0.05, "of_which_the_change_from_the_perfect_film_eV": -0.52, "absorption_in_the_perfect_film": {"cross-section_in_Mb_at_every_0.5_eV_from_528_eV": {"r²SCAN, whole hole": "0.00 0.00 0.00 0.00 0.00 0.00 0.00 0.00 0.01 0.04 0.11 0.29 0.56 0.78 0.92 1.12 1.29 1.32 1.39 1.36 1.07 0.79 0.63 0.56 0.55 0.55 0.54 0.52 0.50 0.48 0.42 0.36 0.31 0.27 0.26 0.27 0.30 0.31 0.32 0.32 0.32", "r²SCAN, half a hole": "0.00 0.00 0.00 0.00 0.00 0.00 0.00 0.00 0.01 0.05 0.12 0.24 0.37 0.46 0.61 0.83 0.98 1.13 1.47 1.65 1.46 1.22 0.97 0.86 0.85 0.83 0.76 0.72 0.70 0.63 0.56 0.47 0.39 0.34 0.32 0.35 0.36 0.38 0.38 0.36 0.36", "LAK, whole hole": "0.00 0.00 0.00 0.00 0.00 0.00 0.00 0.00 0.01 0.04 0.13 0.32 0.57 0.76 0.90 1.13 1.32 1.35 1.36 1.24 0.92 0.70 0.59 0.54 0.53 0.54 0.54 0.51 0.49 0.47 0.42 0.35 0.30 0.26 0.25 0.27 0.31 0.31 0.31 0.30 0.31"}, "peaks_in_eV_(and_Mb)": {"r²SCAN, whole hole": "537.2 (1.41)", "r²SCAN, half a hole": "537.4 (1.65)", "LAK, whole hole": "536.9 (1.36)"}, "edge_eV": {"r²SCAN, whole hole": 533.41, "r²SCAN, half a hole": 533.53, "LAK, whole hole": 533.36}, "mean_energy_eV": {"r²SCAN, whole hole": 538.9, "r²SCAN, half a hole": 539.51, "LAK, whole hole": 538.87}}, "absorption_with_the_defect": {"cross-section_in_Mb_at_every_0.5_eV_from_528_eV": {"r²SCAN, whole hole": "0.00 0.00 0.00 0.00 0.00 0.00 0.00 0.01 0.06 0.16 0.26 0.32 0.39 0.56 0.89 1.23 1.38 1.35 1.19 0.95 0.84 0.81 0.71 0.67 0.68 0.64 0.56 0.49 0.50 0.48 0.43 0.39 0.35 0.31 0.31 0.33 0.36 0.36 0.34 0.31 0.29", "r²SCAN, half a hole": "0.00 0.00 0.00 0.00 0.00 0.00 0.01 0.03 0.08 0.14 0.21 0.24 0.28 0.41 0.65 0.90 1.14 1.36 1.34 1.10 1.02 1.04 0.98 0.98 1.01 0.93 0.77 0.73 0.69 0.59 0.54 0.50 0.44 0.40 0.39 0.41 0.45 0.45 0.39 0.35 0.35", "LAK, whole hole": "0.00 0.00 0.00 0.00 0.00 0.00 0.00 0.02 0.07 0.17 0.26 0.33 0.40 0.58 0.90 1.22 1.36 1.28 1.09 0.85 0.77 0.76 0.68 0.65 0.67 0.63 0.55 0.49 0.51 0.48 0.41 0.36 0.32 0.30 0.31 0.34 0.36 0.35 0.33 0.29 0.28"}, "peaks_in_eV_(and_Mb)": {"r²SCAN, whole hole": "536.1 (1.39), 546.4 (0.36)", "r²SCAN, half a hole": "536.7 (1.39), 546.2 (0.46)", "LAK, whole hole": "536.0 (1.36), 546.2 (0.36)"}, "edge_eV": {"r²SCAN, whole hole": 532.94, "r²SCAN, half a hole": 533.69, "LAK, whole hole": 532.91}, "mean_energy_eV": {"r²SCAN, whole hole": 539.04, "r²SCAN, half a hole": 539.59, "LAK, whole hole": 539.01}}, "change_from_the_perfect_film_eV": {"edge": {"r²SCAN, whole hole": -0.47, "r²SCAN, half a hole": 0.16, "LAK, whole hole": -0.45}, "mean energy": {"r²SCAN, whole hole": 0.14, "r²SCAN, half a hole": 0.08, "LAK, whole hole": 0.13}}, "run_times": ["r²SCAN ground state, with core levels and field gradients, in VASP, 2 runs (179 to 180 atoms): 440 to 766 s each on 16 vCPUs (AMD EPYC).", "r²SCAN single point with a core hole, and its absorption at that density, in VASP, 2 runs (179 to 180 atoms): 1,917 to 2,138 s each on 16 vCPUs (AMD EPYC, Intel Xeon).", "r²SCAN single point with half a core hole, and its absorption at that density, in VASP, 2 runs (179 to 180 atoms): 1,657 to 2,316 s each on 16 vCPUs (AMD EPYC, Intel Xeon).", "LAK single point with a core hole, and its absorption at that density, in VASP, 2 runs (179 to 180 atoms): 2,114 to 2,169 s each on 16 vCPUs (AMD EPYC).", "LAK ground state, with core levels and field gradients, in VASP, 2 runs (179 to 180 atoms): 679 to 705 s each on 16 vCPUs (AMD EPYC)."]}